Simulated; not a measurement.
{"formula": "Ca3La4Co2", "space_group": "C2/m", "property": "magnetic ground state among collinear orders", "method": {"name": "r²SCAN", "program": "dft", "known_error": "On metals with no moment on V to Ni or in an f shell in our tests, it told rightly whether a magnet has a net moment or is an antiferromagnet in 4 of 7, gave moments to 7 of 18 that have no magnetic order, and made weak magnets' moments several times too large. Its competing phases and elements may have used any of our builds. Put on one zero, their energies agreed within 0.13 meV per atom in nine of ten, but about one magnetic run in fifty ended in another state."}, "notes": ["The moments are spins alone, and a site's is that within a sphere whose radius is about 0.4 of its atom's shortest bond.", "A label such as Ca2 counts that element's sites, in the structure's order.", "r²SCAN puts the magnetic metals Cr, Fe and Co too low in energy beside many of their compounds, so one that has been made can seem unstable, most of all where that element is among its competing phases."], "caution": "Some of these results are doubtful; see the notes after them.", "values": {"magnetic_order": "antiferromagnetic", "kind_of_order_is_decided_in_this_method": true, "net_moment_μB_per_formula_unit": 0.0, "site_moments_μB": {"Ca2": [0.02, -0.02], "La1": [0.03, -0.03], "La2": [0.01, -0.01], "Co": [0.03, -0.03]}, "list_of_orders": [{"order": "spins opposed in all of the Co–Co pairs at 4.15 Å and none at 6.16 Å", "energy_meV_per_magnetic_atom": -9.2}, {"order": "spins opposed in none of the Co–Co pairs at 4.15 Å and all at 6.16 Å", "energy_meV_per_magnetic_atom": -5.0}, {"order": "parallel spins", "energy_meV_per_magnetic_atom": 0}]}, "structure": {"cell": {"a": 18.865, "b": 3.904, "c": 9.816, "beta": 117.31}, "sites": [["Ca", "2a", 0, 0, 0], ["Ca", "4i", 0.3603, 0, 0.1716], ["La", "4i", 0.0814, 0, 0.4408], ["La", "4i", 0.2868, 0, 0.6988], ["Co", "4i", 0.3249, 0, 0.4308]], "relaxed_in": "r²SCAN", "starting_structure": "a calculated one from the Alexandria database"}, "ground_state": {"method": "r²SCAN", "program": "dft", "energy_above_hull_meV_per_atom": null}, "notes_on_the_results": {"notes": ["By their coarse meshes of k-points, the list's energies can be several meV off.", "Spins are opposed in all of the Co–La1 pairs at 2.55 Å. Each spin is spread over several atoms or lies between them. The spin density's absolute value adds up to 2.55 μB per formula unit, and the moments within atomic spheres, without their signs, to 0.18. The state that counts as parallel spins has a net moment of 0.35 μB per formula unit, though part of that state's own spin density is opposed, so that its absolute value adds up to 1.35. DFT often gives a metal weak moments that the real one lacks, so this one's may not be real.", "This is the lowest state found from 19 collinear starts. The list's distances and energies, per magnetic atom, are from rougher runs with fewer k-points, on the structure relaxed from parallel spins. The order that ends lowest has all of Co–La1 at 2.54 Å, none of Co–Co at 4.15 Å and all at 6.16 Å opposed. With the two compared states relaxed and with the full k-points, this state lies 16.8 meV per magnetic atom below parallel spins. Most of the moment lies outside the spheres of the atoms that count as magnetic, so these energies aren't couplings between those atoms' spins. The list leaves out the starts that lost their opposed spins, or that were compared only on other k-points. With the full k-points, the start that is lowest in the list ends 5.5 meV per magnetic atom above this order, before either is relaxed. The atoms that count as magnetic here are half of the La and all of the Co."]}}